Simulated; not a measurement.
{"formula": "Ir3Ge7", "space_group": "Im-3m", "property": "vacancy", "of": {"defect": "Ge vacancy", "site": ["Ge", "12d", 0.25, 0, 0.5], "charge": 0}, "method": {"name": "r²SCAN supercell, relaxed in a fixed cell", "program": "dft", "known_error": "In 25 pure metals the vacancy's energy was 0.3 eV from the measured one on average and up to 1.1 eV off; no alloy or metallic compound was checked, and of magnetic compounds only two oxides, whose O vacancies were 0.3 and 0.9 eV too high."}, "notes": ["It is in a supercell of 80 atoms that repeats every 12.3 Å.", "An element's sites are numbered in the order in which the structure lists them.", "The values leave out spin–orbit coupling."], "caution": "Some of these results are doubtful; see the notes after them.", "structure": {"cell": {"a": 8.704}, "sites": [["Ir", "12e", 0.3398, 0, 0], ["Ge", "12d", 0.25, 0, 0.5], ["Ge", "16f", 0.1673, 0.1673, 0.1673]], "relaxed_in": "r²SCAN", "starting_structure": "a calculated one from the Materials Project"}, "values": {"formation_energy_with_its_atom_put_in_its_element_eV": 0.14, "the_same_with_no_atom_moved_eV": 0.85, "element_as": "Ge (space group Fd-3m)", "change_of_net_moment_muB": 0.0}, "ground_state": {"method": "r²SCAN", "program": "dft", "energy_above_hull_meV_per_atom": 10, "magnetic_order": "none"}, "notes_on_the_results": {"notes": ["Of the sites that DFT relaxed, the cheapest is Ge1.", "Relaxing moves the nearest atoms: 4 Ir by 0.13 Å outwards on average; 4 Ge by 0.13 Å inwards on average.", "The final run's finer k-points lowered the vacancy's energy by 0.12 eV, which is included. A learned potential (PET-OMat) gave DFT its first guesses, and found no other low minimum by pushing the atoms around this vacancy. Also relaxed: Ge2, 1.10 eV higher (its largest move is Ge's 0.21 Å). That comparison is only on the relaxation's coarser k-points.", "The crystal lies above a mixture that has elemental Ge, so Ge's chemical potential in it may be above the element's, which would raise the energy by as much.", "The remaining notes are on the crystal's structure and ground state.", "Spin–orbit coupling takes the ground state's density of states at the Fermi level from 0.07 to 0.13 per eV per atom."]}, "run_times": {"this_property": ["The learned potential PET-OMat, relaxations of a supercell with a vacancy (79 atoms, 2 defect positions): 38 s on 16 vCPUs (AMD EPYC).", "r²SCAN relaxation in a fixed cell (79 atoms, 16 k-points, 5 steps): 63 s on 16 vCPUs (AMD EPYC).", "r²SCAN relaxation in a fixed cell, 2 runs (16 k-points): 2.8 min (79 atoms, 6 steps) and 3.3 min (80 atoms, 5 steps) on 4 vCPUs.", "r²SCAN single point, 5 runs (79 atoms): from 38 s (16 k-points) to 3.0 min (5×5×5 k-mesh) on 16 vCPUs, summing to 7.0 min.", "r²SCAN single point, 4 runs: from 18 s (20 atoms, 500 k-points) to 3.2 min (79 atoms, 16 k-points, spin-polarised) on 4 vCPUs, summing to 7.1 min.", "Together these used 3.2 vCPU-hours.", "Its runs, timed or not, include those on the perfect crystal, but not any shared ones behind its element's energy."]}}